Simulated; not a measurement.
{"formula": "Cu9Ti2O6(B2O5)2(BO3)2", "space_group": "P-1", "property": "effective masses", "method": {"name": "r²SCAN without spin–orbit coupling or phonons, as the bare bands' conductivity masses, averaged over each edge's carriers at 300 K", "program": "The DFT code and BoltzTraP2 26.3.1"}, "notes": ["A carrier's mass is the harmonic mean over directions.", "The distance to the next band is the least at one k-point, among the states within 0.1 eV of the edge.", "The moments are held in their order, which a real crystal may have lost at 300 K. Another order, even of nearly the same energy, can halve or double a heavy mass.", "Values are capped at 50 mₑ. A heavier mass is only rough, and the interpolation's noise can make it far too light.", "The remaining notes are on the crystal's structure and ground state.", "r²SCAN can choose the wrong magnetic order, or give one to a crystal that really has none."], "caution": "Some of these results are doubtful; see the notes after them.", "structure": {"cell": {"a": 7.304, "b": 10.648, "c": 11.489, "alpha": 103.82, "beta": 97.05, "gamma": 91.32}, "sites": [["Cu", "2i", 0.0514, 0.2891, 0.309], ["Cu", "2i", 0.0787, 0.2634, 0.8704], ["Cu", "2i", 0.133, 0.9965, 0.3884], ["Cu", "2i", 0.1894, 0.8563, 0.9806], ["Cu", "2i", 0.2395, 0.5031, 0.5136], ["Cu", "2i", 0.33, 0.1314, 0.0084], ["Cu", "2i", 0.3841, 0.0005, 0.6117], ["Cu", "2i", 0.3737, 0.7337, 0.2068], ["Cu", "2i", 0.4307, 0.7172, 0.7111], ["Ti", "2i", 0.1184, 0.5868, 0.9296], ["Ti", "2i", 0.3861, 0.3982, 0.0475], ["B", "2i", 0.0385, 0.5739, 0.3132], ["B", "2i", 0.061, 0.9938, 0.7916], ["B", "2i", 0.1865, 0.76, 0.48], ["B", "2i", 0.3256, 0.2443, 0.5349], ["B", "2i", 0.4262, 0.0053, 0.2074], ["B", "2i", 0.4898, 0.4354, 0.6984], ["O", "2i", 0.0509, 0.1076, 0.2825], ["O", "2i", 0.0463, 0.1028, 0.7464], ["O", "2i", 0.0731, 0.4755, 0.3687], ["O", "2i", 0.0701, 0.4433, 0.7934], ["O", "2i", 0.0958, 0.7125, 0.8442], ["O", "2i", 0.108, 0.6985, 0.3647], ["O", "2i", 0.1196, 0.4171, 0.0175], ["O", "2i", 0.1663, 0.9925, 0.8969], ["O", "2i", 0.1729, 0.7363, 0.0826], ["O", "2i", 0.1949, 0.8916, 0.5041], ["O", "2i", 0.2316, 0.3167, 0.4678], ["O", "2i", 0.2489, 0.6907, 0.5612], ["O", "2i", 0.3142, 0.1131, 0.5065], ["O", "2i", 0.3433, 0.9957, 0.094], ["O", "2i", 0.3456, 0.2552, 0.9104], ["O", "2i", 0.3676, 0.5518, 0.958], ["O", "2i", 0.3847, 0.5496, 0.2011], ["O", "2i", 0.4096, 0.9115, 0.2716], ["O", "2i", 0.4211, 0.278, 0.1407], ["O", "2i", 0.4141, 0.5313, 0.6549], ["O", "2i", 0.4526, 0.8963, 0.7247], ["O", "2i", 0.447, 0.3045, 0.6402]], "relaxed_in": "r²SCAN", "starting_structure": "a measured one from the Crystallography Open Database"}, "values": {"electron_mass_mₑ": "over 50", "electron_masses_by_direction_mₑ": {"at 10° from [101]": "over 50", "at 14° from the normal to the ac plane": "over 50", "at 21° from [10−1]": "over 50"}, "electron_density_of_states_mass_mₑ": 14, "effective_density_of_conduction_states_at_300_K_per_cm3": 1.4e+21, "distance_to_the_next_conduction_band_of_its_spin_eV": 0.01, "hole_mass_mₑ": "over 50", "hole_masses_by_direction_mₑ": {"at 15° from b": 48, "at 22° from [111]": "over 50", "at 20° from [10−1]": "over 50"}, "hole_density_of_states_mass_mₑ": 11, "effective_density_of_valence_states_at_300_K_per_cm3": 9.3e+20, "distance_to_the_next_valence_band_of_its_spin_eV": 0.04}, "ground_state": {"method": "r²SCAN", "program": "dft", "energy_above_hull_meV_per_atom": 44, "magnetic_order": "antiferromagnetic"}, "notes_on_the_results": {"notes": ["Electrons: 180 mₑ at 10° from [101], 380 at 14° from the normal to the ac plane and 880 at 21° from [10−1], with a harmonic mean of 330. Their density-of-states mass, with all bands and valleys, is 14.4 mₑ. At the edge's own wavevector, the next band of its spin lies 0.03 eV higher. Among the states within 0.1 eV of the edge, that vertical distance falls to about 0.01 eV.", "Holes: 47.9 mₑ at 15° from b, 86 at 22° from [111] and 350 at 20° from [10−1], with a harmonic mean of 85. Their density-of-states mass, with all bands and valleys, is 11.1 mₑ. At the edge's own wavevector, the next band of its spin lies 0.08 eV lower. Among the states within 0.1 eV of the edge, that vertical distance falls to about 0.04 eV.", "The magnetic cell is twice as large as the crystal's primitive cell. That folds the bands, so the next band can be the same one, brought from another wavevector.", "The interpolation failed our checks on a uniform k-mesh of 48 points, so these masses are from one of 100, with any finer points near the band edges.", "The remaining notes are on the crystal's structure and ground state.", "Without a U, the gap in r²SCAN of a compound with moments on an open d shell can be several times too narrow."], "on_the_method": {"known_error": "We have no test on magnets or on bands as narrow as its electrons' and holes', whose masses depend strongly on the functional, and whose real carriers often hop as small polarons."}}, "run_times": {"this_property": ["r²SCAN single point with band energies, 26 runs (156 atoms, 3×3×3 k-mesh, spin-polarised): from 6.3 min (bands at 26 k-points) to 12 min (bands at 64 k-points) on 16 vCPUs (AMD EPYC), summing to 4.4 h.", "BoltzTraP2, band interpolation and Boltzmann transport, 2 runs (156 atoms, 60 bands): 5 s (26 irreducible k-points) and 8 s (220 irreducible k-points) on 4 vCPUs (AMD EPYC).", "Together these used 71 vCPU-hours."]}}